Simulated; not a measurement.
{"formula": "C16H12N2O5Zn", "space_group": "P2_1", "property": "band gap", "method": {"name": "HSE06, without phonons or spin–orbit coupling, but for the values that name the coupling", "program": "dft", "known_error": "In our tests on 150 semiconductors to which it gave 1 to 4 eV, HSE06 missed the measured gap by 0.3 eV on average, and was up to about 1 eV too narrow in ionic ones."}, "notes": ["Coordinates of k are in the reciprocal axes of the conventional cell."], "caution": "The crystal's structure or ground state is in some doubt; see the notes after the results.", "structure": {"cell": {"a": 10.053, "b": 6.975, "c": 9.998, "beta": 93.51}, "sites": [["N", "2a", 0.1088, -0.0054, 0.1508], ["N", "2a", 0.3464, 0.9826, 0.0421], ["H", "2a", -0.0928, -0.004, 0.7295], ["H", "2a", 0.0001, 0.5011, 0.6841], ["H", "2a", 0.1291, 0.3199, 0.5822], ["H", "2a", 0.189, 0.6582, 0.5739], ["H", "2a", 0.2224, 0.497, 0.0681], ["H", "2a", 0.2212, 0.4981, 0.8152], ["H", "2a", 0.1269, 0.9838, 0.6271], ["H", "2a", 0.422, 0.4619, 0.1863], ["H", "2a", 0.4504, 0.4727, 0.9369], ["H", "2a", 0.3771, 0.9687, 0.6577], ["H", "2a", 0.5047, 0.8464, 0.3613], ["H", "2a", 0.476, 0.5623, 0.6143], ["Zn", "2a", 0.3056, 0.9843, 0.2456], ["C", "2a", 0.0067, 0.4975, 0.7927], ["C", "2a", -0.0087, -0.0073, 0.9324], ["C", "2a", -0.0004, -0.0098, 0.7906], ["C", "2a", 0.1305, 0.4956, 0.0051], ["C", "2a", 0.1296, 0.497, 0.8673], ["C", "2a", 0.1092, -0.0087, 0.0162], ["C", "2a", 0.1938, 0.3723, 0.5074], ["C", "2a", 0.2275, 0.5569, 0.5028], ["C", "2a", 0.1198, 0.9837, 0.7351], ["C", "2a", 0.2412, 0.2252, 0.4154], ["C", "2a", 0.236, 0.9853, 0.958], ["C", "2a", 0.3226, 0.6464, 0.4116], ["C", "2a", 0.2412, 0.9806, 0.8172], ["C", "2a", 0.3681, 0.9723, 0.7653], ["C", "2a", 0.52, 0.4696, 0.1477], ["C", "2a", 0.4648, 0.9751, -0.0095], ["O", "2a", 0.2191, 0.0509, 0.4405], ["O", "2a", 0.2772, 0.704, 0.2982], ["O", "2a", 0.2994, 0.2743, 0.3116], ["O", "2a", 0.44, 0.6695, 0.4596], ["O", "2a", 0.5058, 0.9693, 0.3121]], "relaxed_in": "r²SCAN+rVV10", "starting_structure": "a measured one from the Crystallography Open Database"}, "values": {"band_gap_eV": 3.63, "gap_type": "direct", "valence_top_at": "zone-boundary point k = (0, 0, 0.5)", "conduction_bottom_at": "zone-boundary point k = (0, 0, 0.5)", "least_direct_gap_eV": 3.63, "band_gap_with_spin_orbit_eV": 3.63}, "ground_state": {"method": "r²SCAN+rVV10", "program": "dft", "energy_above_hull_meV_per_atom": 189, "band_gap_eV": 2.93, "magnetic_order": "none"}, "notes_on_the_results": {"notes": ["The conduction bands are as low at Γ, to within 0.01 eV.", "Spin–orbit coupling doesn't change the gap in r²SCAN on this structure, and so is taken not to change HSE06's.", "The remaining notes are on the crystal's structure and ground state.", "The crystal's relaxation moved far from the starting structure.", "Its volume ends 7% smaller than in the measured structure from which it began. The calculation leaves out thermal and zero-point expansion."]}, "run_times": {"this_property": ["HSE06 single point with band energies (72 atoms, 18 k-points, bands at 7 k-points): 79 s on 32 vCPUs (AMD EPYC).", "r²SCAN single point, 2 runs (72 atoms): 17 s (18 k-points) and 33 s (54 k-points) on 16 vCPUs (AMD EPYC).", "r²SCAN single point with band energies, 2 runs (72 atoms, 18 k-points, bands at 60 k-points): 44 to 54 s each on 16 vCPUs (AMD EPYC).", "r²SCAN+SOC single point with band energies (72 atoms, 18 k-points, with a search for the band edges over many further k-points): 3.9 min on 16 vCPUs (AMD EPYC).", "Together these used 2.4 vCPU-hours.", "Of these, the runs added for a study of the band edges with spin–orbit coupling (methods run: r²SCAN, r²SCAN+SOC) used 1.7 vCPU-hours.", "A calculation may also rest on runs that weren't added for it."]}}